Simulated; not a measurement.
{"formula": "Ba2Sb3", "space_group": "P2_1/c", "property": "electric field gradients and quadrupole couplings", "method": {"name": "r²SCAN+rVV10", "program": "dft", "known_error": "In our tests on 74 crystals, 83 quadrupole couplings of various elements lay typically 10% from the measured ones, and within 25% four times in five, though small ones can be far off."}, "notes": ["The gradients are for atoms at rest. Vzz is the tensor's principal value of largest size. A coupling is the size of eQVzz/h, for the isotope's tabulated quadrupole moment Q (Stone, IAEA, INDC(NDS)-0833, 2021). A site's number counts its element's sites in the structure's order.", "Spin–orbit coupling is left out, which can move the gradients at and beside Sb. In our tests it moved some heavy elements' by next to nothing, and Bi's in Bi₂Se₃ by over half.", "The remaining notes are on the crystal's structure and ground state.", "Without spin–orbit coupling, a narrow gap in r²SCAN+rVV10 of a compound of Sb, Te, Hg or Tl can be too wide as well as too narrow."], "caution": "Some of these results are doubtful; see the notes after them.", "values": {"sites": {"Ba1": {"Vzz_1e21_V_per_m2": 1.72, "asymmetry": 0.89, "isotope": "137Ba", "quadrupole_coupling_size_MHz": 9.83, "highest_NQR_line_MHz": 5.53}, "Ba2": {"Vzz_1e21_V_per_m2": -4.12, "asymmetry": 0.73, "isotope": "137Ba", "quadrupole_coupling_size_MHz": 23.5, "highest_NQR_line_MHz": 12.8}, "Ba3": {"Vzz_1e21_V_per_m2": 3.31, "asymmetry": 0.8, "isotope": "137Ba", "quadrupole_coupling_size_MHz": 18.9, "highest_NQR_line_MHz": 10.4}, "Ba4": {"Vzz_1e21_V_per_m2": 1.62, "asymmetry": 0.42, "isotope": "137Ba", "quadrupole_coupling_size_MHz": 9.23, "highest_NQR_line_MHz": 4.75}, "Sb1": {"Vzz_1e21_V_per_m2": -42.9, "asymmetry": 0.34, "Vzz_axis": "at 89° to its shortest bond (to Sb)", "isotope": "121Sb", "quadrupole_coupling_size_MHz": 563, "highest_NQR_line_MHz": 165}, "Sb2": {"Vzz_1e21_V_per_m2": -41.7, "asymmetry": 0.59, "Vzz_axis": "at 86° to its shortest bond (to Sb)", "isotope": "121Sb", "quadrupole_coupling_size_MHz": 548, "highest_NQR_line_MHz": 155}, "Sb3": {"Vzz_1e21_V_per_m2": 42.5, "asymmetry": 0.25, "Vzz_axis": "towards a neighbouring Sb", "isotope": "121Sb", "quadrupole_coupling_size_MHz": 558, "highest_NQR_line_MHz": 165}, "Sb4": {"Vzz_1e21_V_per_m2": 41.1, "asymmetry": 0.31, "Vzz_axis": "towards a neighbouring Sb", "isotope": "121Sb", "quadrupole_coupling_size_MHz": 540, "highest_NQR_line_MHz": 159}, "Sb5": {"Vzz_1e21_V_per_m2": -43.3, "asymmetry": 0.56, "Vzz_axis": "at 86° to its shortest bond (to Sb)", "isotope": "121Sb", "quadrupole_coupling_size_MHz": 569, "highest_NQR_line_MHz": 162}, "Sb6": {"Vzz_1e21_V_per_m2": -41.3, "asymmetry": 0.4, "Vzz_axis": "at 88° to its shortest bond (to Sb)", "isotope": "121Sb", "quadrupole_coupling_size_MHz": 542, "highest_NQR_line_MHz": 158}}}, "structure": {"cell": {"a": 6.969, "b": 13.516, "c": 15.881, "beta": 90.25}, "sites": [["Ba", "4e", 0.024, 0.2273, 0.2387], ["Ba", "4e", 0.2478, 0.6229, 0.0077], ["Ba", "4e", 0.2514, 0.126, 0.9922], ["Ba", "4e", 0.4731, 0.5246, 0.2446], ["Sb", "4e", 0.0007, 0.0205, 0.6683], ["Sb", "4e", 0.1024, 0.5484, 0.6581], ["Sb", "4e", 0.2416, 0.1162, 0.4197], ["Sb", "4e", 0.2599, 0.6336, 0.4287], ["Sb", "4e", 0.411, 0.7056, 0.6652], ["Sb", "4e", 0.4935, 0.2295, 0.6593]], "relaxed_in": "r²SCAN+rVV10", "starting_structure": "a calculated one from the Materials Project"}, "ground_state": {"method": "r²SCAN+rVV10", "program": "dft", "energy_above_hull_meV_per_atom": 0, "magnetic_order": "none"}, "notes_on_the_results": {"notes": ["By Löwdin's projections, Sb1's p orbital along the axis of Vzz holds 1.46 electrons, and the two across it 1.01 each on average; Sb3's p orbital along the axis of Vzz holds 0.92 electrons, and the two across it 1.39 each on average; Sb5's p orbital along the axis of Vzz holds 1.44 electrons, and the two across it 0.99 each on average. These counts move charge from anions to cations, so they compare only between sites with like neighbours, and to about 0.03 electron. In our tests such counts followed large changes of a gradient, but not always those of about 10%.", "Where the asymmetry is near 1, Vzz's sign and axis say little.", "The remaining notes are on the crystal's structure and ground state.", "Learned potentials relaxed some other structures of this formula and put them higher, and DFT didn't calculate them, so one may still be lower."]}, "run_times": {"this_property": ["r²SCAN+rVV10 single point with electric field gradients (40 atoms, 36 k-points): 62 s on 16 vCPUs (AMD EPYC).", "r²SCAN+rVV10 single point (40 atoms, 36 k-points): 1.7 min on 16 vCPUs (AMD EPYC).", "Together these used 44 vCPU-minutes."]}}